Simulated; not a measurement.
{"formula": "(H3O)LiSO4", "space_group": "Pna2_1", "property": "point defect", "of": {"defect": "C on O's site", "site_is_one_of": [["O", "4a", 0.0133, 0.2995, 0.4678], ["O", "4a", 0.0221, 0.9887, 0.5301], ["O", "4a", 0.1984, 0.7753, 0.4032], ["O", "4a", 0.2319, 0.554, 0.8396], ["O", "4a", 0.2322, 0.4427, 0.2392]]}, "method": {"name": "r²SCAN supercell at one k-point, searched from several starting structures in PBEsol, corrected for its size, and set against HSE06's band edges", "program": "VASP 6.6.1, with our DFT code for the band edges and the permittivity, and pydefect 0.10.1 for the correction", "known_error": "Twenty-four acceptors' levels were 0.26 eV from measured ones on average, and mostly too deep; formation energies were 0.5 eV off for Schottky and Frenkel pairs, nearly all in halides, and a like calculation of neutral oxygen vacancies was 0.8 eV off."}, "notes": ["Only the nearest neighbours are listed, so longer bonds may be left out.", "The remaining notes are on the crystal's structure and ground state.", "The gap in r²SCAN is typically 20 to 30% too narrow, by our tests."], "caution": "Some of these results are doubtful; see the notes after them.", "structure": {"cell": {"a": 8.425, "b": 8.345, "c": 5.622}, "sites": [["Li", "4a", 0.1989, 0.0825, 0], ["H", "4a", 0.01, 0.1793, 0.4846], ["H", "4a", 0.0926, 0.6471, 0.923], ["H", "4a", 0.1003, 0.3388, 0.3594], ["S", "4a", 0.1891, 0.9361, 0.5024], ["O", "4a", 0.0133, 0.2995, 0.4678], ["O", "4a", 0.0221, 0.9887, 0.5301], ["O", "4a", 0.1984, 0.7753, 0.4032], ["O", "4a", 0.2319, 0.554, 0.8396], ["O", "4a", 0.2322, 0.4427, 0.2392]], "relaxed_in": "r²SCAN", "starting_structure": "a calculated one from the Materials Cloud three-dimensional crystals database, as copied in the data set Massive Atomic Diversity"}, "values": {"stable_charges": null, "transition_levels": null, "formation_energy_with_fermi_level_at_valence_band_top_eV": null, "formation_energy_with_fermi_level_in_mid_gap_eV": null}, "ground_state": {"method": "r²SCAN", "program": "our DFT code", "energy_above_hull_meV_per_atom": 10, "magnetic_order": "none"}, "notes_on_the_results": {"notes": ["Charges from +4 to −2 were calculated, in a supercell of 80 atoms whose images lie 10.1 Å apart. There, at one mean-value k-point, away from Γ, VASP relaxed 26 defect structures with PBEsol, and then, with r²SCAN, the best at each charge that the defect held. A relaxation stops, often at its first step in the second functional, once it is predicted to gain under 4 meV more in the first or 8 meV in the second, and that gain is counted. One that runs out of steps may have up to 50 meV left. The size correction (after Kumagai and Oba) uses a static permittivity of 5.0 to 6.6 by axis. Of the five sites that O has, only three were calculated.", "The band edges are HSE06's, by our DFT code, 7.7 eV apart. Aligned by the mean electrostatic potential, HSE06's valence-band top lies 0.85 eV below r²SCAN's, and its conduction-band bottom 0.37 eV above r²SCAN's, whose gap is 6.46 eV with the supercell's settings. Unless it is said below, a deep level stays put while those edges move, so its depth changes by that edge's shift.", "The defect's levels aren't settled, since at a charge of +4, +3 and −2 the whole cell rearranged. Started from the same rearrangement, the perfect supercell gains nothing that matters in PBEsol, so the rearrangement is the defect's own, and reaches too far for this cell.", "The study goes on without counting those runs of the defect, so none of the numbers below is settled. That leaves no calculated state at a charge of +4 and +3, though one there may be stable. It may lie far lower, so any formation energy below may be far too high, and any charge beyond those that were calculated is a guess. As the Fermi level rises through the gap, the defect's charge goes from +2 to +1, then 0, then −1, then −2. (+2/+1) lies 2.43 eV above the valence-band top and 5.27 eV below the conduction-band bottom. (+1/0) lies 3.71 eV above the valence-band top and 3.98 eV below the conduction-band bottom. (0/−1) lies 5.23 eV above the valence-band top and 2.46 eV below the conduction-band bottom. (−1/−2) lies 5.46 eV above the valence-band top and 2.23 eV below the conduction-band bottom.", "At a charge of −2, it has 1 S at 1.51 Å and 1 Li at 1.99 Å, where O had 1 S at 1.46 Å and 1 Li at 1.91 Å, and lies 0.4 Å off the site. At a charge of −1, with one unpaired electron and 95% of the atoms' spin on two O, one C and one S, it has 1 O at 1.26 Å, where O had 1 S at 1.46 Å and 1 Li at 1.91 Å (of which 1 Li is now 2.40 Å away and 1 S is now 1.67 Å away), and lies 1.1 Å off the site, and one O atom has moved 1.4 Å off its site. At a charge of 0, it has 1 O at 1.19 Å, where O had 1 S at 1.46 Å and 1 Li at 1.91 Å (of which 1 Li is now 2.19 Å away and 1 S is now 2.23 Å away), and lies 1.1 Å off the site, and one O atom has moved 1.3 Å off its site. At a charge of +1, with one unpaired electron and 87% of the atoms' spin on one S and two O, it has 1 O at 1.14 Å, where O had 1 S at 1.46 Å and 1 Li at 1.91 Å (of which 1 Li is now 2.31 Å away and 1 S is now 2.62 Å away), and lies 1.4 Å off the site, and one O atom has moved 1.4 Å off its site. At a charge of +2, it has 1 O at 1.14 Å, where O had 1 S at 1.46 Å and 1 Li at 1.91 Å (of which 1 Li is now 2.26 Å away and 1 S is now 2.79 Å away), and lies 1.7 Å off the site, and one O atom has moved 1.8 Å off its site.", "Formation energy, not settled: 5.27 eV with the Fermi level in mid-gap (−0.86 eV at the valence-band top and 0.58 eV at the conduction-band bottom), under the conditions of growth that favour the defect most, with chemical potentials, counted from the elements at 0 K, of −0.54 eV for C and −1.78 eV for O, in equilibrium with H₂ gas at 1000 K and 1 bar, solid (H₅O₂)₂(SO₄) from the Materials Project, solid (H₃O)HSO₄ from the Materials Project and solid CO₂ from the Materials Project. Where the energy is below zero, the defect would form until it had moved the Fermi level. These energies put the crystal 10 meV per atom above its competing phases of other formulas, which is within the functional's error, so it is taken as level with them, which narrows the chemical potentials' range or fixes them.", "At a charge of +1 the defect can capture an electron from the conduction-band bottom, which frees 3.98 eV. Its luminescence isn't settled, since its levels aren't, so these numbers are only for information. The atoms then move, by 3.2 amu^½ Å in mass-weighted distance, and give 1.56 eV to phonons, so the emission peaks at 2.42 eV. Of that relaxation, 0.60 eV is the correction for the cell's size, mostly for the ions' polarisation beyond it. The motion and its forces are only those within the cell. By the forces that set off that motion, the phonons' mean energy is 123 meV, and so the Huang–Rhys factor is 13. That makes the band 1.03 eV wide at half its height in the cold, and 1.04 eV at 300 K. The two states' parabolas cross 0.94 eV up, which is the classical barrier to capture without light. Any error in HSE06's gap passes into these energies.", "At a charge of +4, +3, +2 and −2 at least one starting structure didn't settle, or rearranged the whole cell, and is left out. It didn't settle on every site, so a lower one may have been missed.", "These further numbers aren't settled. States at a charge of +3 and −2 aren't counted, since the whole cell rearranged. If they are counted, then by r²SCAN's own states, at +3, +2, +1, 0, −1 and −2, (+3/+2) lies 0.84 eV above the valence-band top, and (+1/−2) lies 3.66 eV above the valence-band top. The formation energy in mid-gap is then 4.87 eV, under the conditions of growth that favour the defect most."]}, "run_times": {"this_property": ["Our DFT code, r²SCAN single point, 2 runs (40 atoms): 11 s (24 k-points) and 45 s (120 k-points) on 4 vCPUs (Intel Xeon 6975P-C).", "Our DFT code, HSE06 single point (40 atoms, 16 k-points): 60 s on 16 vCPUs (AMD EPYC).", "Our DFT code, r²SCAN single point with band energies (40 atoms, 54 k-points, bands at 4 k-points): 14 s on 16 vCPUs (AMD EPYC).", "Our DFT code, r²SCAN DFPT Γ-point phonons, permittivity and Born charges with their ground state (40 atoms, 24 k-points, further k-points of its own for the field's response): 3.0 min on 4 vCPUs (AMD EPYC 9R45).", "pydefect, finite-size charge corrections, 41 runs: 2 to 6 s each on 4 vCPUs, summing to 1.8 min.", "Its runs, timed or not, include those on the perfect crystal, and any on an element, but not those behind its hull of competing phases."]}}